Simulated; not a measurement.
{"formula": "Zr2C", "space_group": "P4_2/mnm", "property": "orbital make-up of the electronic states", "method": {"name": "r²SCAN, with Löwdin's projections of the states", "program": "our DFT code", "known_error": "In our tests on 61 crystals, our DFT code and VASP agreed within 0.05 eV on a centre and 1 point on a share nine times in ten, but another choice of orbitals often changes a share by 10 to 60% of itself, and typically moves a centre by 0.1 eV, or by 0.3 for an early metal's d and 0.7 for a metal's p."}, "notes": ["Our DFT code projects the states on free atoms' orbitals, made orthogonal by Löwdin's method, and our own script averages over energy, so counts and shares are approximate.", "A shell's centre is the mean energy of the middle 80% of its filled states, over all its element's atoms, and its marks are the means around their 10% and 90% points. Its count includes its share of the bonds, so a formally empty shell has one too.", "Energies are from the Fermi level, and states are counted down to −17 eV. A shell may have gaps between its marks, so its centre is a mean and needn't be a level. Weight in a distant band can pull a mark far out, and the centre too.", "Densities of states are of both spins, and are converged to about 5%, except beside narrow peaks and in dips. Those at the Fermi level are averaged over about 0.1 eV, so beside a steep edge they take in its tail.", "The rest of the states lies in shells that aren't named, such as most elements' outer s, or in no orbital, as between the atoms. Most metals' empty p shells aren't projected on, so their neighbours' counts and shares take in part of that weight."], "structure": {"cell": {"a": 5.503, "c": 3.407}, "sites": [["Zr", "4f", 0.2979, 0.2979, 0], ["C", "2a", 0, 0, 0]], "relaxed_in": "r²SCAN", "starting_structure": "a calculated one from the Alexandria database"}, "values": {"filled_shells": {"Zr 4d": {"electrons_per_atom": 2.9, "centre_eV": -1.85, "lower_mark_eV": null, "upper_mark_eV": -0.3}, "C 2p": {"electrons_per_atom": 3.3, "centre_eV": -2.9, "lower_mark_eV": -4.2, "upper_mark_eV": -1.6}}, "states_at_the_fermi_level_per_eV_per_atom": 0.65, "mean_states_per_eV_per_atom_in_ranges_from_the_fermi_level": {"−1.5 to 0 eV": 0.82, "−0.3 to 0 eV": 0.73, "0 to 0.3 eV": 0.61, "0 to 1.5 eV": 0.45}, "shares_at_the_fermi_level_percent": {"Zr 4d": 84, "C 2p": 5, "the rest": 12}, "states_at_the_fermi_level_per_eV_per_atom_of_its_element": {"Zr 4d": 0.81, "C 2p": 0.094}}, "ground_state": {"method": "r²SCAN", "program": "our DFT code", "energy_above_hull_meV_per_atom": 70, "magnetic_order": "none"}, "notes_on_the_results": {"notes": ["Part of Zr 4d lies far down, among the s bands, which pull its lower mark down to −6.1 eV, so that isn't given as a value.", "Within 1.5 eV of the Fermi level the density of states, per eV and atom and averaged over about 0.1 eV, is highest (1.24) at −1.05 eV. It stays above half of that from −1.28 to +0.18 eV. Within 1.5 eV of the Fermi level it is lowest (0.33) at the lower end of that range.", "The remaining notes are on the crystal's structure and ground state.", "The crystal lies 70 meV per atom above another structure of this formula, one built by analogy with a form of Ti₂C, in space group Fd-3m."]}, "run_times": {"this_property": ["Our DFT code, r²SCAN single point with density of states (6 atoms, 490 k-points, 2,736-point k-mesh for the density of states): 26 s on 4 vCPUs (AMD EPYC)."]}}